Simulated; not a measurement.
{"material": "amorphous Nb₀.₇La₀.₃O₂.₂ on AlGaAs₂", "family": "amorphous insulators on silicon, germanium and other cubic channels", "design": {"channel": "AlGaAs2", "host": "Nb", "guest": "La", "share": 0.3, "nitrogen": 0}, "what": "one cell of amorphous Nb₀.₇La₀.₃O₂.₂", "formula": "La9Nb21O66", "method": "Quenched from the melt with the learned potential PET-MAD, which also gave the vibrations, and relaxed with its cell in r²SCAN (our DFT code). The gap with vibrations is from one snapshot, so its difference from the gap at rest is noisy. A gap is at Γ. It passes over one filled level for every 20 anions, and up to as many empty ones that are spread over fewer than ten atoms. Our DFT code is version 0.2.0, and VASP is version 6.6.1, in our patched build r10. PET-MAD gives forces in two ways, as the gradient of its energy and by a quicker direct prediction, which needn't agree with it. This cell was quenched with the gradient, and the glasses in the method's own check against measurements with the direct forces. The optical permittivity is from r²SCAN in VASP.", "check_against_measurements": {"summary": "This method failed its check, against internal photoemission from one group on 12 channels and photoemission from seven groups on silicon. Between channels, a change in the insulator's conduction edge over the channel's valence edge was 0.68 eV off (root mean square), where 0.5 was allowed and predicting no change gives 0.70. A change of insulator was 0.69 eV off for electrons, against 0.64, and 0.87 for holes, against 0.92. Without silica, both were about twice as far off as predicting no change. Against internal photoemission, the conduction edges of insulators other than silica lay 0.5 eV too low on silicon, on average, and 0.5 eV too high on germanium. Barriers for holes were 0.7 eV too high on average, and Al₂O₃'s and HfO₂'s on silicon 0.9 to 2.3 eV too high. Nine of the alloy channels weren't compared, SiGe among them. The channel's gap, which the barrier for electrons subtracts, is unchecked, as are the density, the permittivity and the bonds.", "properties": {}}, "caveats": ["By our own rule, a cell is partly crystallised if its cations' strongest Bragg peak is over half a perfect crystal's. Glassy ones have 0.15 to 0.4 of it, and some lie between.", "The hybrid's gaps of these glasses can miss those of real films by about 2 eV either way. Silica's is 9.9 eV against a measured 8.9 (Afanas'ev and Stesmans, 2000)."], "quench_ps": 14.7, "partly_crystallised": false, "density_g_cm3": 4.914, "optical_permittivity_zz": 4.291, "gap_ev": {"r2scan": 3.712, "hse06": 4.758, "dielectric_dependent_pbe0": 5.371, "dielectric_dependent_pbe0_with_vibrations": 5.027}, "cations": {"La": {"anions_around": 7.444, "median_bond_angstrom": 2.483}, "Nb": {"anions_around": 5.381, "median_bond_angstrom": 1.934}}, "largest_force_left_ev_angstrom": 0.052, "structure_from_learned_potential": {"lattice_angstrom": [[11.387, 0.0, 0.0], [0.0, 11.387, 0.0], [0.0, 0.0, 11.387]], "sites_fractional": [["Nb", 0.188, 0.2304, 0.9171], ["O", 0.5186, 0.557, 0.3359], ["Nb", 0.2514, 0.9266, 0.0425], ["O", 0.8076, 0.0431, 0.7454], ["O", 0.2178, 0.6582, 0.7582], ["O", 0.5876, 0.2874, 0.2927], ["Nb", 0.2154, 0.5258, 0.4054], ["La", 0.5066, 0.8167, 0.174], ["Nb", 0.7202, 0.9225, 0.3878], ["Nb", 0.6699, 0.1397, 0.0361], ["Nb", 0.2539, 0.6363, 0.1555], ["Nb", 0.958, 0.0922, 0.7399], ["Nb", 0.0008, 0.3203, 0.5167], ["O", 0.4928, 0.6368, 0.5866], ["O", 0.3597, 0.2035, 0.2544], ["O", 0.1891, 0.1912, 0.7638], ["O", 0.8782, 0.9223, 0.3897], ["O", 0.504, 0.1909, 0.4777], ["La", 0.0189, 0.672, 0.9127], ["O", 0.5472, 0.2723, 0.0449], ["O", 0.3511, 0.4402, 0.7038], ["O", 0.5971, 0.1325, 0.8817], ["O", 0.5785, 0.4037, 0.8318], ["O", 0.0615, 0.2723, 0.3647], ["O", 0.6321, 0.4344, 0.5036], ["O", 0.3361, 0.3088, 0.9326], ["Nb", 0.3182, 0.9842, 0.4518], ["O", 0.2264, 0.078, 0.9761], ["O", 0.3817, 0.9909, 0.5965], ["Nb", 0.9202, 0.3275, 0.9221], ["O", 0.8813, 0.3395, 0.7705], ["O", 0.4474, 0.6515, 0.824], ["O", 0.1668, 0.2502, 0.1223], ["O", 0.6021, 0.774, 0.3885], ["O", 0.0544, 0.49, 0.4322], ["Nb", 0.6543, 0.2768, 0.4656], ["O", 0.2632, 0.6249, 0.5323], ["O", 0.6739, 0.503, 0.1248], ["O", 0.0847, 0.3646, 0.93], ["O", 0.2, 0.873, 0.4497], ["Nb", 0.8276, 0.5199, 0.1305], ["O", 0.2359, 0.1237, 0.4359], ["O", 0.4162, 0.629, 0.1142], ["O", 0.7555, 0.6352, 0.5293], ["La", 0.5869, 0.0555, 0.6764], ["O", 0.1547, 0.8363, 0.9551], ["O", 0.2043, 0.0132, 0.2086], ["La", 0.1214, 0.7758, 0.623], ["O", 0.6927, 0.2363, 0.6161], ["O", 0.0057, 0.1055, 0.2431], ["Nb", 0.8965, 0.2284, 0.2562], ["O", 0.9951, 0.161, 0.8915], ["O", 0.8443, 0.5524, 0.3073], ["O", 0.1539, 0.6592, 0.2974], ["O", 0.8798, 0.4901, 0.9659], ["O", 0.703, 0.6464, 0.7889], ["O", 0.6655, 0.0769, 0.3773], ["Nb", 0.4946, 0.2773, 0.878], ["O", 0.1217, 0.3523, 0.606], ["O", 0.9848, 0.7211, 0.4638], ["O", 0.8222, 0.2715, 0.4018], ["O", 0.9679, 0.6903, 0.7154], ["Nb", 0.3524, 0.5945, 0.6926], ["O", 0.0191, 0.9464, 0.7072], ["Nb", 0.5054, 0.1405, 0.291], ["Nb", 0.5871, 0.7306, 0.8634], ["O", 0.6329, 0.7568, 0.0189], ["O", 0.7755, 0.1594, 0.1815], ["La", 0.3104, 0.2567, 0.5973], ["O", 0.7393, 0.9935, 0.0089], ["O", 0.8854, 0.444, 0.557], ["La", 0.8144, 0.8229, 0.702], ["O", 0.8701, 0.6756, 0.1047], ["La", 0.7257, 0.4558, 0.6995], ["La", 0.477, 0.4304, 0.1761], ["O", 0.7833, 0.2514, 0.9792], ["O", 0.2843, 0.4919, 0.2462], ["Nb", 0.5915, 0.6253, 0.4584], ["O", 0.1588, 0.5933, 0.0381], ["O", 0.452, 0.2049, 0.7347], ["O", 0.5567, 0.0649, 0.154], ["O", 0.7119, 0.866, 0.2158], ["O", 0.4396, 0.9756, 0.3384], ["O", 0.9648, 0.175, 0.5942], ["Nb", 0.9016, 0.5831, 0.4544], ["O", 0.9128, 0.3635, 0.1599], ["O", 0.9493, 0.8936, 0.1233], ["O", 0.8561, 0.8088, 0.9092], ["Nb", 0.8091, 0.8491, 0.0655], ["Nb", 0.174, 0.1703, 0.2546], ["La", 0.0563, 0.8571, 0.2924], ["O", 0.6068, 0.8672, 0.7834], ["O", 0.2698, 0.8069, 0.1756], ["O", 0.4049, 0.8978, 0.0076], ["O", 0.2986, 0.397, 0.4461], ["O", 0.6945, 0.9117, 0.5528]]}, "structure_after_r2scan": {"lattice_angstrom": [[11.237, 0.017, 0.104], [0.017, 11.28, -0.422], [0.104, -0.422, 11.366]], "sites_fractional": [["Nb", 0.1811, 0.2137, 0.9155], ["O", 0.4956, 0.5588, 0.3554], ["Nb", 0.2593, 0.9109, 0.0281], ["O", 0.8072, 0.0504, 0.7428], ["O", 0.1978, 0.6502, 0.7377], ["O", 0.5951, 0.2825, 0.2929], ["Nb", 0.2212, 0.5209, 0.399], ["La", 0.5153, 0.8035, 0.1813], ["Nb", 0.7292, 0.9245, 0.3871], ["Nb", 0.6744, 0.1286, 0.0274], ["Nb", 0.2559, 0.6229, 0.149], ["Nb", 0.9608, 0.0948, 0.737], ["Nb", 0.9999, 0.3245, 0.5243], ["O", 0.4926, 0.6689, 0.594], ["O", 0.3633, 0.1998, 0.2492], ["O", 0.1793, 0.1716, 0.7576], ["O", 0.8873, 0.9383, 0.3831], ["O", 0.4958, 0.2015, 0.4749], ["La", 0.0371, 0.6372, 0.8836], ["O", 0.5433, 0.2605, 0.0498], ["O", 0.3736, 0.4483, 0.6858], ["O", 0.5972, 0.126, 0.8745], ["O", 0.5737, 0.4039, 0.8535], ["O", 0.0605, 0.2844, 0.3648], ["O", 0.6266, 0.4451, 0.5077], ["O", 0.3284, 0.2991, 0.9315], ["Nb", 0.3142, 0.986, 0.4403], ["O", 0.2346, 0.0598, 0.962], ["O", 0.3745, 0.9958, 0.5859], ["Nb", 0.9172, 0.3404, 0.9432], ["O", 0.8752, 0.3682, 0.7959], ["O", 0.4224, 0.6676, 0.8225], ["O", 0.1633, 0.2383, 0.1154], ["O", 0.6132, 0.7696, 0.3816], ["O", 0.0624, 0.5051, 0.4575], ["Nb", 0.6494, 0.2825, 0.4694], ["O", 0.2774, 0.6334, 0.5187], ["O", 0.6813, 0.5269, 0.1587], ["O", 0.0862, 0.3606, 0.9317], ["O", 0.1974, 0.8718, 0.4338], ["Nb", 0.8383, 0.5375, 0.1689], ["O", 0.2318, 0.1269, 0.43], ["O", 0.4235, 0.6156, 0.1154], ["O", 0.7486, 0.6456, 0.5481], ["La", 0.5893, 0.058, 0.6643], ["O", 0.1586, 0.8191, 0.9435], ["O", 0.2085, 0.0094, 0.1926], ["La", 0.1222, 0.7842, 0.6049], ["O", 0.6864, 0.2498, 0.6198], ["O", 0.0077, 0.1055, 0.245], ["Nb", 0.8953, 0.2292, 0.256], ["O", 0.991, 0.1614, 0.8948], ["O", 0.8524, 0.5477, 0.34], ["O", 0.1558, 0.6509, 0.2904], ["O", 0.8909, 0.5059, 0.9977], ["O", 0.6721, 0.664, 0.7934], ["O", 0.6613, 0.0765, 0.3883], ["Nb", 0.4929, 0.2715, 0.8839], ["O", 0.1197, 0.3584, 0.6191], ["O", 0.9832, 0.7377, 0.4533], ["O", 0.8195, 0.2697, 0.4045], ["O", 0.9549, 0.669, 0.6663], ["Nb", 0.3506, 0.6026, 0.6818], ["O", 0.015, 0.9402, 0.7057], ["Nb", 0.5085, 0.1373, 0.2848], ["Nb", 0.5556, 0.7614, 0.8728], ["O", 0.6364, 0.7631, 0.0166], ["O", 0.7778, 0.1526, 0.1756], ["La", 0.3074, 0.258, 0.6006], ["O", 0.7487, 0.9809, 0.9916], ["O", 0.881, 0.4419, 0.5703], ["La", 0.8017, 0.8206, 0.7153], ["O", 0.8836, 0.6961, 0.1532], ["La", 0.7111, 0.4657, 0.7121], ["La", 0.487, 0.4266, 0.1832], ["O", 0.781, 0.2476, 0.9808], ["O", 0.2838, 0.4773, 0.2342], ["Nb", 0.5898, 0.6328, 0.4649], ["O", 0.1611, 0.584, 0.0273], ["O", 0.4507, 0.2049, 0.7332], ["O", 0.5621, 0.0542, 0.1451], ["O", 0.718, 0.8717, 0.2142], ["O", 0.4423, 0.9727, 0.3288], ["O", 0.965, 0.1784, 0.5964], ["Nb", 0.9094, 0.5992, 0.4951], ["O", 0.9103, 0.3632, 0.1622], ["O", 0.9572, 0.9098, 0.1076], ["O", 0.8741, 0.7699, 0.9134], ["Nb", 0.8205, 0.8443, 0.0624], ["Nb", 0.1747, 0.1679, 0.249], ["La", 0.0501, 0.8433, 0.276], ["O", 0.5955, 0.8859, 0.7863], ["O", 0.268, 0.797, 0.1615], ["O", 0.4172, 0.8663, 0.988], ["O", 0.2923, 0.3894, 0.441], ["O", 0.7064, 0.907, 0.5524]]}, "run_times": ["r²SCAN and HSE06 on the channel's crystal in our DFT code (8 atoms): 41 s on 16 vCPUs (AMD EPYC).", "melt and quench of the insulator on the channel with PET-MAD, 10 runs (228 atoms): 443 to 1,061 s each on 16 vCPUs (AMD EPYC, Intel Xeon).", "r²SCAN relaxation of the stack in our DFT code, 10 runs (228 atoms): 332 to 730 s each on 16 vCPUs (Intel Xeon).", "melt, quench and vibrations of the glass with PET-MAD, on its energy's gradient, 6 runs (96 atoms): 3,297 to 3,760 s each on 4 vCPUs (AMD EPYC).", "r²SCAN relaxation of the glass in our DFT code, 6 runs (96 atoms): 187 to 594 s each on 16 vCPUs (AMD EPYC).", "levels of the glass in our DFT code, once with HSE06 and twice with dielectric-dependent PBE0, 6 runs (96 atoms): 246 to 633 s each on 16 vCPUs (AMD EPYC, Intel Xeon)."]}